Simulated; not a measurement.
{"formula": "MnFeAs", "space_group": "P4/nmm", "property": "vacancy", "of": {"defect": "Fe vacancy", "charge": 0}, "method": {"name": "r²SCAN supercell, relaxed in a fixed cell", "program": "dft", "known_error": "In 25 pure metals the vacancy's energy was 0.3 eV from the measured one on average and up to 1.1 eV off; no alloy or metallic compound was checked, and of magnetic compounds only two oxides, whose O vacancies were 0.3 and 0.9 eV too high."}, "notes": ["It is in a ferrimagnetic supercell of 48 atoms that repeats every 9.8 Å.", "The remaining notes are on the crystal's structure and ground state.", "r²SCAN puts the magnetic metals Cr, Fe and Co too low in energy beside many of their compounds, so one that has been made can seem unstable, most of all where that element is among its competing phases.", "A non-collinear magnetic order, of which none was calculated, may be lower.", "In square sheets of Fe in tetrahedra, r²SCAN gives moments that are too large, and often a gap. Real crystals with such sheets are mostly metals, with smaller moments or, as in FeSe and LiFeAs, no magnetic order.", "r²SCAN can give a metal moments that are too large, or that the real one lacks, and can choose the wrong order.", "r²SCAN's large moments on Mn made several metals' volumes over 5% too large in our tests."], "caution": "Some of these results are doubtful; see the notes after them.", "values": {"formation_energy_with_its_atom_put_in_its_element_eV": 0.1, "the_same_with_no_atom_moved_eV": 0.24, "element_as": "ferromagnetic bcc Fe (space group Im-3m)", "change_of_net_moment_muB": -2.9}, "structure": {"origin_choice": 2, "cell": {"a": 3.693, "c": 6.435}, "sites": [["Mn", "2c", 0.25, 0.25, 0.3435], ["Fe", "2a", 0.75, 0.25, 0], ["As", "2c", 0.25, 0.25, 0.7325]], "relaxed_in": "r²SCAN", "starting_structure": "a calculated one from the Materials Project"}, "ground_state": {"method": "r²SCAN", "program": "dft", "energy_above_hull_meV_per_atom": 4, "magnetic_order": "ferrimagnetic", "kind_of_order_is_decided_in_this_method": false}, "notes_on_the_results": {"notes": ["Relaxing moves the nearest atoms: 4 As by 0.09 Å inwards on average; 4 Fe by 0.03 Å outwards; 4 Mn by 0.03 Å inwards on average.", "A learned potential (PET-OMat) gave DFT its first guess, and found no other low minimum by pushing the atoms around this vacancy. The potential also relaxed nearby atoms of other elements into the empty site. Only its lowest result was a further starting structure for DFT, with one Mn moved in from 2.9 Å away. That gave no clearly lower form. Also relaxed: the same site from a starting structure with another element's atom in the empty site, 0.24 eV higher (its largest move is Mn's 2.88 Å and its shortest new contact is As–Mn at 2.51 Å). That comparison is only on the relaxation's coarser k-points.", "The crystal lies above a mixture that has elemental Fe, so Fe's chemical potential in it may be above the element's, which would raise the energy by as much.", "The remaining notes are on the crystal's structure and ground state.", "The magnetic order is undecided, since the lowest states are too close to rank with confidence.", "In its magnetic order, a distortion shifts atoms by up to 0.02 Å, which is averaged out in the structure that is given."]}, "run_times": {"this_property": ["The learned potential PET-OMat, relaxations of a supercell with a vacancy (47 atoms, 1 defect position): 29 s on 16 vCPUs (AMD EPYC).", "r²SCAN relaxation in a fixed cell, 2 runs (3×3×3 k-mesh, spin-polarised, 5 steps): 84 s (47 atoms) and 1.7 min (48 atoms) on 16 vCPUs.", "r²SCAN single point, 2 runs (6 atoms, spin-polarised): 10 s (216 k-points) and 36 s (1,536 k-points) on 4 vCPUs (AMD EPYC).", "r²SCAN single point, 2 runs (47 atoms, spin-polarised): 47 s (3×3×3 k-mesh) and 4.4 min (192 k-points) on 16 vCPUs (AMD EPYC).", "r²SCAN relaxation in a fixed cell, 2 runs (47 atoms, 3×3×3 k-mesh, spin-polarised): 96 s (4 steps) and 3.6 min (5 steps) on 16 vCPUs (Intel Xeon).", "r²SCAN single point (47 atoms, 3×3×3 k-mesh, spin-polarised): 13 min on 4 vCPUs (Intel Xeon).", "Together these used 4.7 vCPU-hours.", "Its runs, timed or not, include those on the perfect crystal, but not any shared ones behind its element's energy.", "Besides those, the learned potential PET-OMat, relaxations with an atom of another element moved into the empty site: 5 min on 16 vCPUs (AMD EPYC), for 64 vacancies at once."]}}